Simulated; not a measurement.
{"formula": "La2Pd15Au2", "space_group": "R-3m", "property": "plasma frequency and Fermi velocity", "method": {"name": "r²SCAN", "program": "The DFT code and BoltzTraP2 26.3.1", "known_error": "In our tests on 28 metals, its plasma frequencies missed the measured ones by 13% in the median and were mostly too high, most of all in the magnets Fe and FeSn, at 1.7 and 2.6 times the measured."}, "notes": ["BoltzTraP2 interpolated the bands from 3984 irreducible k-points. The sums over the Fermi surface are at 300 K, without spin–orbit coupling. The plasma frequency is Drude's, unscreened. All electrons are taken to have one mean free path λ, which isn't calculated. Correlations that make electrons heavier are left out."], "values": {"plasma_frequency_eV": 2.87, "rms_fermi_velocity_1e5_m_per_s": 2.22, "resistivity_times_mean_free_path_1e-16_ohm_m2": 15.9, "lowest_plasma_frequency_eV": 2.73, "highest_plasma_frequency_eV": 2.94, "resistivity_times_mean_free_path_along_best_axis_1e-16_ohm_m2": 15.5, "resistivity_times_mean_free_path_along_worst_axis_1e-16_ohm_m2": 16.9}, "structure": {"cell": {"a": 9.161, "c": 13.608}, "sites": [["La", "6c", 0, 0, 0.3397], ["Pd", "9d", 0.5, 0, 0.5], ["Pd", "18f", 0.3038, 0, 0], ["Pd", "18h", 0.1642, 0.8358, 0.4876], ["Au", "6c", 0, 0, 0.101]], "relaxed_in": "r²SCAN", "starting_structure": "a calculated one from the Alexandria database"}, "ground_state": {"method": "r²SCAN", "program": "dft", "energy_above_hull_meV_per_atom": 24, "magnetic_order": "none"}, "notes_on_the_results": {"notes": ["The plasma frequency is 2.94 eV in the ab plane and 2.73 along c, with a root mean square of 2.87. On their own k-mesh, these sums have 1.11 states per eV and atom at the Fermi level.", "The resistivity times λ is 15.5 × 10⁻¹⁶ Ω m² in the ab plane and 16.9 along c, with a harmonic mean of 15.9."]}, "run_times": {"this_property": ["r²SCAN single point with band energies, 21 runs (19 atoms, 175 k-points): from 24 s (bands at 88 k-points) to 2.3 min (bands at 451 k-points) on 16 vCPUs, summing to 32 min.", "BoltzTraP2, band interpolation and Boltzmann transport, 5 runs (19 atoms, 11 bands): from 3 s (35 irreducible k-points) to 12 s (1,353 irreducible k-points) on 4 vCPUs (AMD EPYC), summing to 27 s.", "BoltzTraP2, band interpolation and Boltzmann transport (19 atoms, 11 bands, 3,984 irreducible k-points): 69 s on 32 vCPUs (AMD EPYC).", "Together these used 9.2 vCPU-hours."]}}